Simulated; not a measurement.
{"property": "capture of carriers at a defect's level", "host": "diamond", "formula": "C", "space_group": "Fd-3m", "defect": "Li on a site of C", "symbol": "Li_C", "level": "(+1/0)", "series": ["Capture at the levels of Li_C in diamond", "Capture at the (+1/0) level of Li_C in diamond, alone and with a neighbouring defect", "Capture at the (+1/0) level of defects on a site of C in diamond", "Capture at the (+1/0) level of Li on a group-IV site, in several hosts"], "method": "Every value is calculated by DFT, and not measured, in our plane-wave PAW DFT code. Each is under its method's name: the screened hybrid HSE06; DD-r²SCAN, which is r²SCAN with a share of 1/ε∞ = 0.173 of unscreened exact exchange; the middle-range hybrid HISS; or plain r²SCAN, whose gap is too narrow. The cell has 216 sites, on r²SCAN's lattice, with a shifted 2×2×2 k-mesh and smooth cutoffs centred on 390 eV (HSE06, DD-r²SCAN, HISS and r²SCAN). Each charge's start came from a search of many sites, shapes and spins in r²SCAN and HSE06. HSE06 relaxed those starts. To find two states that a downhill path joins, one charge's structure is then given the other charge and relaxed. Each method relaxed both states at those spins, and followed each along the line through the minima, with closed shells kept unpolarised. Lower electronic states were searched for at both minima's structures, and not at the other points. The points take a looser SCF tolerance than the default, which moved a test's energy by under 0.2 meV. Where the carrier leaves its orbital on the defect, the difference of the two curves is extended as a straight line. Levels have Kumagai and Oba's correction (Phys. Rev. B 89, 195205), and count from that method's own band edges. Cross-sections follow Alkauskas, Yan and Van de Walle (Phys. Rev. B 90, 075202), on each method's anharmonic curves. All take HSE06's electron–phonon coupling with the bands within 26 meV of the edge, uncorrected for the cell's charge, and a point charge's Sommerfeld factor at HSE06's harmonic mean mass. That analysis is by our own code. There is no spin–orbit coupling, dispersion term, vibrational entropy or narrowing of the gap by vibrations.", "lab_check": {"result": "This kind missed most of the marks that were set before it was compared with measurements. Only its levels passed. The figures are HSE06's, mostly for Si, Ge and GaN, and no gate oxide or silicon nitride was checked.", "levels": "Passed in HSE06 and DD-r²SCAN, and missed in the other two. 55 of 57 were found, and missed by 0.13 eV on average (10% of the gap), and by up to 0.67. DD-r²SCAN's missed by 0.13, HISS's by 0.18 and r²SCAN's by 0.28. Differences within a host missed by 0.14 eV, which is 90% of their mean size, though those over 0.2 eV had the right sign in 93% of pairs. The only three in oxides (Ga₂O₃ and ZnO) were all about 0.4 eV too shallow (34 to 71% of their depth). HSE06's gaps of GaN and AlN are 8% too narrow, and the other hybrids' 5 to 16% too wide. Oxides' gaps may be further off.", "relaxation_energies": "Missed. 20 were too large by 0.17 eV on average (53% of the measured mean), as an offset and not a factor, and the other hybrids' were larger still. In GaN about 0.07 eV of that comes from how the measured ones are defined. Changes within a host were good to 28%, and those over 0.1 eV had the right sign in 96% of pairs. Ten phonon energies were 37% too low, largely as they leave out the ions beyond the cell.", "light": "Missed. All 16 energies were too low, by 0.45 eV on average (17%; DD-r²SCAN's missed by 12% and HISS's by 11%) and by up to 1.3 in ZnO, though changes over 0.2 eV within a host all had the right sign. Ten widths in GaN were within 11% on average, but their order was unreliable.", "cross_sections": "Missed badly. 30 of 44 got a value. The 16 that release under three times their relaxation energy were off by a median factor of 10, and by up to 10⁵. The other 14 were off by a median factor of about 6,000, and by up to 10¹⁰ or more, nearly all too low, as were all 7 at attractive centres.", "barriers": "Missed. The cross-sections' own had a value for only 11, which missed by 0.02 eV on average, or as much as their size. Of the 16 classical barriers on the curves, 8 were under 0.1 eV, and the rest were 0.12 to 2.3 eV. So a high barrier or a small cross-section here doesn't show that the real capture is slow."}, "known_error": "A random sample, of 69 levels of 25 defects, was repeated in HSE06 in a cell about twice as large, at one k-point. In gaps over 2 eV the levels moved by 0.3% of the gap on average, the relaxation energies by 1.5% of their mean and the barriers by 5% of theirs. In narrower gaps those were 1.3%, 7% and 27%, the last mostly in a few cases. Cross-sections typically moved under twofold, but at worst by over 10⁵ (in Ge). By the later, fuller set of those repeats, about one in nine distances between the minima, and one in seven Huang–Rhys factors, moved by 10% or more. Searching 26 crossings in all coordinates changed their barriers by about 20% of their mean, and lowered 5 by over 0.1 eV. In a small cell, VASP's HSE06 repeated 172 sums of the two relaxation energies to 0.3% of their mean in the wider gaps, and to 0.5% in the narrower. In one more it ended in another electronic state, and was 55% higher. A barrier that rests on an extended curve is rough. Searching 47 defects again, with three times the random moves, found a state that was over 0.1 eV lower at 5 of their 154 stable charges (3%), all in oxides.", "definitions": "Q is the mass-weighted distance along the straight line from the higher charge's minimum (x = 0) to the lower's (x = 1). A charge's relaxation energy is its energy at the other's structure above its own minimum. Its phonon energy is from the cell's curvature along Q about that minimum, and its Huang–Rhys factor counts the phonons in its relaxation. A barrier on the curves is the least classical energy at which the two states meet, with the carrier at its band's edge. Tunnelling or a crossing off the line can make a real activation energy far lower, and a repulsive centre's field adds to it. Marcus's is (released − λ)²/4λ, for the mean relaxation energy λ, where the two are within twofold. A capture is inverted if it releases more than the final charge's relaxation energy. Light's energies are vertical ones, between the level and that band's edge. They're given where they lie in the gap and both charges keep the carrier on the defect, and don't show that it glows. A width is at half height, for a Gaussian. It takes one vibration along the line for all those in the cell, and so is narrower than they would give wherever soft and stiff ones both take part. A cross-section is for direct capture by many phonons alone, into one final structure, and is the coefficient over √(3kT/m), with the density-of-states mass. It leaves out capture through excited or hydrogen-like states, other vibrations, Auger capture and light, so a real one can be far larger. The carrier is taken to be in its band, though many oxides trap holes by themselves. A host's atom between the sites, with an empty site beside it, has sometimes just swung aside by about 1 Å, with its bonds whole. A small v is a vacancy.", "notes_with_values_in_HSE06_unless_they_name_another_method": ["Some of these results are doubtful; see the notes after them."], "band_gap_eV": {"HSE06": 5.29, "DD-r²SCAN": 5.59, "HISS": 6.02, "r²SCAN": 4.36}, "level_above_valence_band_eV": {"HSE06": 0.97, "DD-r²SCAN": 1.12, "HISS": 1.33, "r²SCAN": 0.53}, "distance_between_the_minima_u½Å": {"HSE06": 1.45, "DD-r²SCAN": 1.12, "HISS": 0.38, "r²SCAN": 1.59}, "longest_move_of_an_atom_Å": {"HSE06": 0.51, "DD-r²SCAN": 0.4, "HISS": 0.09, "r²SCAN": 0.54}, "states": [{"charge": 1, "net_spin_μB": 2, "structure_in_HSE06": "One Li lies 0.62 Å from a 4-fold site of C, with 10 C at 1.73 to 2.43 Å.", "relaxation_energy_eV": {"HSE06": 0.21, "DD-r²SCAN": 0.16, "HISS": 0.18, "r²SCAN": 0.22}, "phonon_energy_meV": {"HSE06": 38, "DD-r²SCAN": 35, "HISS": 98, "r²SCAN": 39}, "Huang_Rhys_factor": {"HSE06": 5.4, "DD-r²SCAN": 4.8, "HISS": 1.8, "r²SCAN": 5.8}}, {"charge": 0, "net_spin_μB": 3, "structure_in_HSE06": "One Li lies on a 4-fold site of C, with 7 C at 1.76 to 2.45 Å.", "relaxation_energy_eV": {"HSE06": 0.37, "DD-r²SCAN": 0.33, "HISS": 0.18, "r²SCAN": 0.37}, "phonon_energy_meV": {"HSE06": 62, "DD-r²SCAN": 70, "HISS": 108, "r²SCAN": 54}, "Huang_Rhys_factor": {"HSE06": 6.0, "DD-r²SCAN": 4.7, "HISS": 1.6, "r²SCAN": 6.8}}], "electron_capture": {"reaction": "Li_C(+1) + e⁻ → Li_C(0)", "centre": "attractive", "energy_released_eV": {"HSE06": 4.33, "DD-r²SCAN": 4.47, "HISS": 4.69, "r²SCAN": 3.82}, "barrier_on_the_curves_eV": {"HSE06": "not found, as the level stops moving", "DD-r²SCAN": "not found, as the level stops moving", "HISS": "over 2.5", "r²SCAN": "not found, as the level stops moving"}, "Marcus's_barrier_eV": {"HSE06": "over 2.5", "DD-r²SCAN": "over 2.5", "HISS": "over 2.5", "r²SCAN": "over 2.5"}, "emitted_light_eV": {"HSE06": 3.96, "DD-r²SCAN": 4.14, "HISS": 4.52, "r²SCAN": 3.46}, "its_width_at_0_K_eV": {"HSE06": 0.15, "DD-r²SCAN": 0.2, "HISS": 0.3, "r²SCAN": 0.15}, "absorbed_light_that_frees_the_carrier_eV": {"HSE06": 4.53, "DD-r²SCAN": 4.63, "HISS": 4.87, "r²SCAN": 4.05}, "no_cross_section": "The curves give none."}, "hole_capture": {"reaction": "Li_C(0) + h⁺ → Li_C(+1)", "centre": "neutral", "energy_released_eV": {"HSE06": 0.97, "DD-r²SCAN": 1.12, "HISS": 1.33, "r²SCAN": 0.53}, "barrier_rests_on_an_extended_curve_in": "HISS", "barrier_on_the_curves_eV": {"HSE06": "over 2.5", "DD-r²SCAN": "over 2.5", "HISS": "over 2.5"}, "Marcus's_barrier_eV": {"HSE06": 0.4, "DD-r²SCAN": 0.77, "HISS": 1.85, "r²SCAN": 0.05}, "emitted_light_eV": {"HSE06": 0.76, "DD-r²SCAN": 0.95, "HISS": 1.15, "r²SCAN": 0.31}, "its_width_at_0_K_eV": {"HSE06": 0.15, "DD-r²SCAN": 0.16, "HISS": 0.32, "r²SCAN": 0.16}, "absorbed_light_that_frees_the_carrier_eV": {"HSE06": 1.34, "DD-r²SCAN": 1.45, "HISS": 1.5, "r²SCAN": 0.9}, "doubts_on_the_cross_section": "In HSE06 the capture releases over three times its relaxation energy, where one vibration gives far too little, and other routes usually take over. With the coupling at Li_C(0) instead, HSE06 gives 3.1e-22 cm².", "direct_multiphonon_cross_section_at_300_K_cm²": {"HSE06": 1.7e-23, "DD-r²SCAN": 1.3e-24, "r²SCAN": 1e-16}, "its_range_among_the_hybrids_in_decades": 1.1, "in_HSE06": {"coupling_eV_per_u½Å": 0.032, "coupling_taken_at": "Li_C(+1)", "Sommerfeld_factor_at_300_K": 1.0, "coefficient_at_300_K_cm³_per_s": 2.5e-16, "cross_section_cm²": {"150 K": 1.2e-23, "450 K": 3.8e-23}, "its_activation_energy_near_300_K_eV": 0.04}}, "agreement_between_methods": {"the_level_lies": {"in the gap's lower half": "HSE06, DD-r²SCAN, HISS and r²SCAN"}, "the_electron's_capture_is": {"inverted": "HSE06, DD-r²SCAN, HISS and r²SCAN"}, "the_hole's_capture_is": {"inverted": "HSE06, DD-r²SCAN, HISS and r²SCAN"}, "range_of_λ_among_the_hybrids_as_percent_of_its_mean": 47}, "atoms_in_HSE06": {"orbital_that_takes_the_carrier": "By Löwdin's projections at x = 0.4 and one k-point, which can make like atoms differ, it has 59% on C6 (mostly p), and 6% on the half of the atoms that is furthest from the defect.", "bonds_and_near_distances_that_change_most_Å_from_+1_to_0": ["C6–Li1 2.253 → 1.814", "C7–Li1 2.426 → 2.856", "C9–Li1 2.426 → 2.855", "C8–Li1 2.426 → 2.854", "C5–Li1 2.058 → 2.447", "C4–Li1 2.058 → 2.446"], "columns": "atom | place at x = 0, in Å from the defect's middle | move to x = 1, in Å | moments at x = 0 and 1, in μB", "nearest_atoms": ["Li1 | 0.00 0.00 0.00 | -0.29 0.30 -0.29 | 0.11 0.15", "C1 | -1.45 -0.67 0.67 | 0.05 -0.01 0.01 | 0.43 0.44", "C2 | 0.67 -0.67 -1.45 | 0.01 -0.01 0.05 | 0.43 0.44", "C3 | 0.67 1.45 0.67 | 0.01 -0.05 0.01 | 0.43 0.44", "C4 | -0.38 -1.43 1.43 | 0.01 -0.01 0.00 | 0.04 0.04", "C5 | 1.43 -1.43 -0.38 | 0.00 0.00 0.01 | 0.04 0.04", "C6 | -1.30 1.30 -1.30 | -0.04 0.04 -0.04 | -0.28 0.31", "C7 | 0.52 -2.31 0.52 | 0.01 0.00 0.01 | 0.01 0.01", "C8 | 0.52 -0.52 2.31 | 0.01 -0.01 0.00 | 0.01 0.01", "C9 | 2.31 -0.52 0.52 | 0.00 -0.01 0.01 | 0.01 0.01"]}, "curves_in_HSE06": {"columns": "x | Q in u½Å | the cell's energy in eV above its own minimum, of Li_C(+1) | of Li_C(0). Brackets mark a point that the curve leaves out, as one charge's electrons are changing their state there or before it, and a dash one that wasn't obtained.", "points": ["-1.64 | -2.38 | 2.602 | 3.228", "-1.29 | -1.87 | 1.427 | 1.984", "-0.95 | -1.38 | 0.667 | 1.185", "-0.59 | -0.85 | 0.202 | 0.696", "0.00 | 0.00 | 0.000 | 0.372", "0.20 | 0.29 | 0.012 | 0.291", "0.40 | 0.58 | 0.041 | 0.202", "0.60 | 0.87 | 0.080 | 0.110", "0.80 | 1.16 | 0.130 | 0.033", "1.00 | 1.45 | 0.207 | 0.000", "1.43 | 2.07 | 0.612 | 0.237", "1.66 | 2.41 | 1.109 | 0.637", "1.93 | 2.79 | 2.082 | 1.476", "2.15 | 3.11 | 3.386 | 2.672"]}, "host_crystal": {"primitive_cell_Å": ["0.0000 1.7799 -1.7799", "-1.7799 -1.7799 0.0000", "0.0000 1.7799 1.7799"], "supercell_matrix": [[-3, 0, 3], [-3, 0, -3], [-3, -6, -3]], "nearest_image_Å": 10.7, "means_over_directions_in_r²SCAN": {"optical_permittivity": 5.78, "static_permittivity": 5.78}, "masses_of_one_band_and_valley_in_HSE06": {"electron": {"density_of_states": 0.48, "harmonic_mean": 0.37}, "hole": {"density_of_states": 0.61, "harmonic_mean": 0.33}}}, "notes_on_the_results": {"notes_with_values_in_HSE06_unless_they_name_another_method": ["In the search for starts Li_C(0) had another spin within 0.1 eV, so its spin is undecided.", "In HSE06, DD-r²SCAN and r²SCAN the level stops moving along the line before it reaches the conduction band. An excited state, which an extended curve may follow, or other motions could still take it there, so this doesn't show that electrons are captured slowly.", "In HSE06 and DD-r²SCAN the bound on the hole's barrier holds only on this straight line. Two parabolas with the mean relaxation energy would cross at under half that height, so a bent path may be far lower.", "In HISS an atom ended over 0.25 Å from its start, so the values are for another structure than HSE06's."]}, "run_times": ["HSE06 relaxation and search for lower electronic states in our DFT code, 3 runs (216 atoms): 25 to 45 s each on one H100.", "HSE06 in our DFT code: both charges' relaxations, the points of both curves, and the searches for lower electronic states (216 atoms): 223 s on one H100.", "HSE06 relaxation of the perfect supercell, and band edges in the primitive cell, in our DFT code (216 atoms): 9 s on one H200.", "HSE06 electron–phonon couplings with the band edges in our DFT code (216 atoms): 120 s on one H100.", "DD-r²SCAN in our DFT code: both charges' relaxations, the points of both curves, and the searches for lower electronic states (216 atoms): 242 s on one H100.", "DD-r²SCAN relaxation of the perfect supercell, and band edges in the primitive cell, in our DFT code (216 atoms): 15 s on one H200.", "HISS in our DFT code: both charges' relaxations, the points of both curves, and the searches for lower electronic states (216 atoms): 238 s on one H100.", "HISS relaxation of the perfect supercell, and band edges in the primitive cell, in our DFT code (216 atoms): 27 s on one H200.", "r²SCAN in our DFT code: both charges' relaxations, the points of both curves, and the searches for lower electronic states (216 atoms): 1,220 s on 32 vCPUs (AMD EPYC 9755).", "r²SCAN relaxation of the perfect supercell, and band edges in the primitive cell, in our DFT code (216 atoms): 27 s on 32 vCPUs (Intel Xeon)."]}